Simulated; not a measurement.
{"formula": "SiS2", "space_group": "I-42d", "property": "point defect", "of": {"defect": "B on Si's site"}, "method": {"name": "HSE06 supercell at one k-point, with the atoms held where r²SCAN left them after a search in PBEsol, and corrected for its size", "program": "VASP 6.6.1, with our DFT code for the band gap and the permittivities, and pydefect 0.10.1 for the correction", "known_error": "Only two deep acceptors' levels were checked, which were 0.06 and 0.13 eV deeper than measured."}, "notes": ["Charges from +3 to −1 were calculated, in a supercell of 48 atoms whose images lie 11.1 Å apart. There, at one mean-value k-point, away from Γ, VASP relaxed 16 defect structures with PBEsol, and then, with r²SCAN, the best at each charge that the defect held. A relaxation stops, often at its first step in the second functional, once it is predicted to gain under 4 meV more in the first or 8 meV in the second, and that gain is counted. One that runs out of steps may have up to 50 meV left. The size correction (after Kumagai and Oba) uses a static permittivity of 6.7 to 7.7 by axis.", "This B has no valence electron left to give once the defect's charge is −1, so at +1 the further holes are on the host's atoms, some of which may have formed a new bond. Only the nearest neighbours are listed, so longer bonds may be left out.", "The remaining notes are on the crystal's structure and ground state.", "The measured crystal that matches it was made under high pressure, and may be only metastable at normal pressure.", "A real form can lie above another if it is made at high pressure or temperature. DFT can also misrank two forms, as r²SCAN puts rutile above anatase, and hcp Co above bcc.", "The gap in r²SCAN is typically 20 to 30% too narrow, by our tests."], "caution": "Some of these results are doubtful; see the notes after them.", "values": {"host_band_gap_eV": 4.2, "stable_charges": [1, -1], "further_charges_may_be_stable": true, "transition_levels": [{"charges": "+1/-1", "above_valence_band_eV": 1.0, "below_conduction_band_eV": 3.2}]}, "structure": {"cell": {"a": 5.553, "c": 8.7}, "sites": [["Si", "4a", 0, 0, 0], ["S", "8d", 0.2177, 0.25, 0.125]], "relaxed_in": "r²SCAN", "starting_structure": "a measured one from the Crystallography Open Database"}, "ground_state": {"method": "r²SCAN", "program": "our DFT code", "energy_above_hull_meV_per_atom": 22, "magnetic_order": "none"}, "notes_on_the_results": {"notes": ["VASP then ran HSE06 on four of the defect's structures and on the perfect cell, with the atoms held. Those are the states that were stable in r²SCAN or might become so, and the hybrid hasn't tested any other charge. The valence-band top is the perfect cell's highest level, moved by r²SCAN's step from its k-point to the true top, and the gap of 4.2 eV is HSE06's by our DFT code.", "A charge of +2 isn't counted, since in r²SCAN the last carrier at +2 lies on the host, and is repelled by the defect.", "As the Fermi level rises through the gap, the defect's charge seems to go from +2 to +1, then −1. (+2/+1) isn't settled, and came out 0.02 eV above the valence-band top and 4.18 eV below the conduction-band bottom. (+1/−1) lies 1.00 eV above the valence-band top and 3.20 eV below the conduction-band bottom. It takes more than one electron at once, but there the charge 0 lies 0.07 eV higher, so near that a negative U isn't shown.", "Counting from the valence-band top, the study from r²SCAN's energies, in the same gap, has (+2/+1) at 0.12 eV; (+1/0) at 0.94 eV; (0/−1) at 1.02 eV. Not all of that study's levels are settled.", "At a charge of −1, it has 4 S at 1.93 Å, where Si had 4 S at 2.14 Å. At a charge of +1, it has 3 S at 1.80 to 1.85 Å, where Si had 4 S at 2.14 Å (of which 1 S is now 3.45 Å away), and lies 0.6 Å off the site, and 2 S atoms have moved 0.7 Å off their sites. At a charge of +2, with one unpaired electron and 77% of the atoms' spin on two S, it has 3 S at 1.77 to 1.88 Å, where Si had 4 S at 2.14 Å (of which 1 S is now 2.87 Å away), and lies 0.6 Å off the site, and one S atom has moved 1.6 Å off its site.", "That near the valence-band top, and at so high a charge, (+2/+1) may not lie in the gap at all, given the error of the correction for the cell's size.", "HSE06 often makes so wide a gap too narrow, by a few tenths of an eV or, in the widest, by over 2 eV, so levels may lie further from one edge or both than is given, and one just inside the true gap may be missed.", "The remaining notes are on the crystal's structure and ground state.", "The crystal lies 22 meV per atom above another structure of this formula, one built by analogy with a form of GeS₂, in space group P2_1/c, whose strongest bonds, judged by their lengths, form layers."]}, "run_times": {"this_property": ["Our DFT code, r²SCAN single point (6 atoms, 75 k-points): 5 s on 4 vCPUs (AMD EPYC).", "Our DFT code, HSE06 single point with band energies (6 atoms, 75 k-points, bands at 2 k-points): 17 s on 16 vCPUs (AMD EPYC).", "Our DFT code, r²SCAN single point with band energies (6 atoms, 128 k-points, bands at 4 k-points): 5 s on 4 vCPUs (AMD EPYC).", "Our DFT code, r²SCAN DFPT Γ-point phonons, permittivity and Born charges with their ground state (6 atoms, 75 k-points, further k-points of its own for the field's response): 19 s on 4 vCPUs (AMD EPYC).", "pydefect, finite-size charge corrections, 20 runs: 2 to 3 s each on 4 vCPUs (Intel Xeon), summing to 42 s.", "Its runs, timed or not, include those on the perfect crystal, and the semilocal search for the defect's structures."]}}